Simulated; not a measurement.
{"formula": "BaNi(SeO4)2", "space_group": "R-3", "property": "electronic permittivity and Born charges", "method": {"name": "HSE06 perturbation theory, with the ions held, on the structure from r²SCAN+U (U = 2.4 eV on Ni), in its magnetic order", "program": "dft", "known_error": "In our tests of HSE06 on 15 magnetic insulators, beside four in which it gave no value or didn't finish, the electronic permittivity was typically 6% from the measured one, and no crystal's mean error was much over 10%, except in two compounds of Eu, whose values were 20 and 51% too high."}, "notes": ["The indices and the reflectance, at normal incidence, hold well below the gap and above the vibrations, and the polarisability is by Clausius and Mossotti's relation. A single permittivity is a mean over directions, and the single index and the reflectance follow from the mean electronic permittivity. The principal indices are listed lowest first, and the birefringence is their spread.", "Tensors have x along a and y in the plane of a and b, and a Born tensor is that of the atom at its site's listed position, with a row for each direction of the field. An element's sites are numbered in the structure's order.", "The structure's stability wasn't tested in HSE06.", "The remaining notes are on the crystal's structure and ground state.", "In our tests on oxides of divalent Mn or Ni, the gap in r²SCAN with a U was mostly too narrow, by up to 1.8 eV.", "r²SCAN+U can choose the wrong magnetic order, or give one to a crystal that really has none."], "caution": "The crystal's structure or ground state is in some doubt; see the notes after the results.", "values": {"electronic_permittivity": 3.1, "refractive_index": 1.76, "principal_refractive_indices": [1.726, 1.778, 1.778], "birefringence": 0.052, "reflectance_below_the_gap": 0.076, "electronic_polarisability_Å3_per_formula_unit": 16.1, "electronic_permittivity_tensor": [[3.16, 0, 0], [0, 3.16, 0], [0, 0, 2.98]], "born_charges_e": [{"site": "Ba", "mean": 2.71, "tensor": [[2.79, 0.07, 0], [-0.07, 2.79, 0], [0, 0, 2.56]]}, {"site": "Ni", "mean": 2.38, "tensor": [[2.4, -0.47, 0], [0.47, 2.4, 0], [0, 0, 2.33]]}, {"site": "Se", "mean": 3.45, "tensor": [[3.48, 0.29, 0], [-0.29, 3.48, 0], [0, 0, 3.37]]}, {"site": "O1", "mean": -1.54, "tensor": [[-1.35, -0.04, 0], [0.04, -1.35, 0], [0, 0, -1.9]]}, {"site": "O2", "mean": -1.48, "tensor": [[-1.58, -0.43, -0.43], [-0.4, -1.57, -0.17], [-0.42, -0.19, -1.3]]}]}, "structure": {"cell": {"a": 5.002, "c": 22.605}, "sites": [["Ba", "3a", 0, 0, 0], ["Ni", "3b", 0, 0, 0.5], ["Se", "6c", 0, 0, 0.2403], ["O", "6c", 0, 0, 0.3135], ["O", "18f", 0.0096, 0.3551, 0.8875]], "relaxed_in": "r²SCAN+U (U = 2.4 eV on Ni)", "starting_structure": "a calculated one from the Alexandria database"}, "ground_state": {"method": "r²SCAN+U", "program": "dft", "energy_above_hull_meV_per_atom": 21, "magnetic_order": "ferromagnetic", "kind_of_order_is_decided_in_this_method": false}, "notes_on_the_results": {"notes": ["The remaining notes are on the crystal's structure and ground state.", "The magnetic order is undecided, since the lowest states are too close to rank with confidence.", "The gap depends on the order: in r²SCAN+U and on the same k-points, another state, with opposed spins and no net moment, has a gap that is 0.06 eV wider."]}, "run_times": {"this_property": ["HSE06 single point (12 atoms, 25 k-points, spin-polarised): 12 s on 16 vCPUs (AMD EPYC).", "HSE06 DFPT permittivity and Born charges with their ground state (12 atoms, 25 k-points, further k-points of its own for the field's response, spin-polarised): 2.0 min on 16 vCPUs (AMD EPYC).", "Together these used 36 vCPU-minutes."]}}